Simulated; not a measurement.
{"formula": "Ca2HfRh4As3", "space_group": "P-4m2", "property": "relaxed structure and formation energy", "method": {"name": "r²SCAN", "program": "dft", "known_error": "On compounds other than oxides and halides in our tests, it missed measured formation enthalpies by 0.06 eV per atom and volumes by 1.6% on average. Its competing phases and elements may have used any of our builds. Put on one zero, their energies agreed within 0.13 meV per atom in nine of ten, but about one magnetic run in fifty ended in another state."}, "notes": ["A learned potential took the relaxation's first steps, and DFT finished it. No distortion of lower symmetry was looked for, except any that an order of spins or orbitals brings, so the crystal may be unstable against one.", "The values with spin–orbit coupling rest on a further run, with no atom moved. All the others leave it out.", "The hull is built from a list of measured and predicted phases of these elements, in the same method. Most of those were relaxed by a learned potential and then loosely by DFT, which in a few left the potential's cell as it was.", "In our tests the cohesive energies of 22 transition metals missed by 0.4 eV per atom on average, and a compound carries its elements' errors in proportion.", "The states at the Fermi level are averaged over about 0.1 eV.", "A label such as Rh1 counts that element's sites, in the structure's order.", "Our list of phases has no other structure of this formula, so none was compared."], "structure": {"cell": {"a": 4.073, "c": 11.003}, "sites": [["Ca", "2g", 0, 0.5, 0.268], ["Hf", "1a", 0, 0, 0], ["Rh", "1c", 0.5, 0.5, 0.5], ["Rh", "1d", 0, 0, 0.5], ["Rh", "2g", 0, 0.5, 0.8526], ["As", "1b", 0.5, 0.5, 0], ["As", "2g", 0, 0.5, 0.6313]], "relaxed_in": "r²SCAN", "before_relaxation": {"source": "a calculated one from the Alexandria database", "space_group": "P-4m2", "cell": {"a": 4.106, "c": 11.07}, "sites": [["Ca", "2g", 0, 0.5, 0.2671], ["Hf", "1a", 0, 0, 0], ["Rh", "1c", 0.5, 0.5, 0.5], ["Rh", "1d", 0, 0, 0.5], ["Rh", "2g", 0, 0.5, 0.853], ["As", "1b", 0.5, 0.5, 0], ["As", "2g", 0, 0.5, 0.6313]]}}, "values": {"formation_energy_eV_per_atom": -0.93, "energy_above_hull_meV_per_atom": 79, "cohesive_energy_eV_per_atom": 5.02, "band_gap_eV": 0.0, "states_at_fermi_level_per_eV_per_atom": 0.39, "unenhanced_sommerfeld_coefficient_mJ_per_K2_per_mol_of_atoms": 0.92, "density_g_per_cm3": 8.14, "volume_Å3_per_atom": 18.25, "magnetic_order": "none", "formation_energy_with_spin_orbit_eV_per_atom": -0.928, "band_gap_with_spin_orbit_eV": 0.0, "states_at_fermi_level_with_spin_orbit_per_eV_per_atom": 0.39, "dimensions_of_bonding": 3, "is_polar": false, "nearest_neighbours_Å": {"Rh–As": 2.43, "Hf–Rh": 2.6, "Ca–As": 3.09}, "neighbours": {"Ca": "6 As (4 at 3.09 and 2 at 3.58 Å), 8 Rh (4 at 3.17 and 4 at 3.27 Å) and 2 Hf at 3.58 Å [1 more As at 4.00 Å]", "Hf": "4 Rh at 2.60 Å and 4 As at 2.88 Å", "Rh1 and Rh2": "4 As at 2.50 Å and 4 Rh at 2.88 Å [RhAs₄ tetrahedron]", "Rh3": "3 As (1 at 2.43 and 2 at 2.60 Å) and 2 Hf at 2.60 Å [RhAs₃, flat, with angles of 103 and 129°]", "As1": "4 Rh at 2.60 Å, 4 Hf at 2.88 Å and 4 Ca at 3.58 Å", "As2": "5 Rh (1 at 2.43 and 4 at 2.50 Å) and 4 Ca at 3.09 Å"}, "lowest_mixture_of_other_formulas": [{"formula": "Ca5Rh19As12", "space_group": "P-62m", "share_of_atoms": 0.374, "formation_energy_eV_per_atom": -0.804, "structure_is_by_analogy": true}, {"formula": "Hf2Rh5As", "space_group": "Pbam", "share_of_atoms": 0.324, "formation_energy_eV_per_atom": -0.911, "structure_is_by_analogy": true}, {"formula": "Ca4As3", "space_group": "Pbam", "share_of_atoms": 0.226, "formation_energy_eV_per_atom": -1.372, "structure_is_from": "the Materials Project"}, {"formula": "CaHfAs2", "space_group": "R-3m", "share_of_atoms": 0.076, "formation_energy_eV_per_atom": -1.358, "structure_is_from": "Alexandria"}], "energy_above_that_mixture_meV_per_atom": 79}, "notes_on_the_results": {"notes": ["Through its 6 As, Ca shares faces with 2 Ca, edges with 2 Ca, 2 Hf and 9 Rh, and corners with 8 Ca (Ca–As–Ca 133 to 138°), 4 Hf and 10 Rh. Through its 4 As, Hf shares edges with 4 Ca, 4 Hf and 4 Rh, and corners with 8 Ca, 4 Hf (Hf–As–Hf 180°) and 8 Rh. Through their 4 As, Rh1 and Rh2 each share edges with 4 Ca and 4 Rh, and corners with 8 Ca and 8 Rh (Rh–As–Rh 109 to 125°). Through its 3 As, Rh3 shares edges with 5 Ca and 2 Hf, and corners with 2 Ca, 4 Hf and 10 Rh (Rh–As–Rh 103 to 125°).", "The formation energy is relative to fcc Ca, hcp Hf, fcc Rh and black As (not its usual form).", "No lower state came from starting with parallel or opposed spins."]}, "run_times": {"relaxation_and_ground_state": ["The learned potential PET-MAD, first guess at the structure, which DFT may not use (10 atoms): 9 s on 4 vCPUs (AMD EPYC).", "r²SCAN single point, 9 runs (10 atoms): from 14 s (196 k-points, light settings) to 35 s (486 k-points) on 4 vCPUs (AMD EPYC), summing to 3.3 min.", "r²SCAN single point, 3 runs (20 atoms, spin-polarised, light settings): from 23 s (98 k-points) to 40 s (128 k-points) on 16 vCPUs (AMD EPYC), summing to 90 s.", "r²SCAN relaxation (10 atoms, 196 k-points, 5 steps): 21 s on 4 vCPUs (AMD EPYC).", "r²SCAN single point with band energies (10 atoms, 256 k-points, bands at 126 k-points): 17 s on 16 vCPUs (AMD EPYC).", "r²SCAN single point with density of states (10 atoms, 147 k-points, 1,176-point k-mesh for the density of states): 37 s on 4 vCPUs (AMD EPYC).", "r²SCAN+SOC single point with density of states (10 atoms, 147 k-points, 1,176-point k-mesh for the density of states): 54 s on 16 vCPUs (AMD EPYC).", "Together these used 60 vCPU-minutes."]}}